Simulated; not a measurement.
{"formula": "Ba3Pd4Bi2As2", "space_group": "P-3m1", "property": "plasma frequency and Fermi velocity", "method": {"name": "r²SCAN+rVV10", "program": "The DFT code and BoltzTraP2 26.3.1", "known_error": "In our tests on 28 metals, its plasma frequencies missed the measured ones by 13% in the median and were mostly too high, most of all in the magnets Fe and FeSn, at 1.7 and 2.6 times the measured."}, "notes": ["BoltzTraP2 interpolated the bands from 635 irreducible k-points. The sums over the Fermi surface are at 300 K, without spin–orbit coupling. The plasma frequency is Drude's, unscreened. All electrons are taken to have one mean free path λ, which isn't calculated. Correlations that make electrons heavier are left out."], "values": {"plasma_frequency_eV": 3.74, "rms_fermi_velocity_1e5_m_per_s": 5.64, "resistivity_times_mean_free_path_1e-16_ohm_m2": 22.9, "lowest_plasma_frequency_eV": 0.51, "highest_plasma_frequency_eV": 4.57, "resistivity_times_mean_free_path_along_best_axis_1e-16_ohm_m2": 15.4, "resistivity_times_mean_free_path_along_worst_axis_1e-16_ohm_m2": 648}, "structure": {"cell": {"a": 4.444, "c": 17.486}, "sites": [["Ba", "1a", 0, 0, 0], ["Ba", "2c", 0, 0, 0.2542], ["Pd", "2d", "1/3", "2/3", 0.1313], ["Pd", "2d", "1/3", "2/3", 0.5524], ["Bi", "2d", "1/3", "2/3", 0.4004], ["As", "2d", "1/3", "2/3", 0.8672]], "relaxed_in": "r²SCAN+rVV10", "starting_structure": "a calculated one from the Alexandria database"}, "ground_state": {"method": "r²SCAN+rVV10", "program": "dft", "energy_above_hull_meV_per_atom": 95, "magnetic_order": "none"}, "notes_on_the_results": {"notes": ["The plasma frequency is 4.57 eV in the ab plane and 0.51 along c, with a root mean square of 3.74. On their own k-mesh, these sums have 0.46 states per eV and atom at the Fermi level.", "The resistivity times λ is 15.4 × 10⁻¹⁶ Ω m² in the ab plane and 648 along c, with a harmonic mean of 22.9."]}, "run_times": {"this_property": ["r²SCAN+rVV10 single point with band energies, 7 runs (11 atoms, 225 k-points): from 8 s (bands at 38 k-points) to 38 s (bands at 320 k-points) on 16 vCPUs, summing to 2.6 min.", "BoltzTraP2, band interpolation and Boltzmann transport, 4 runs (11 atoms, 9 bands): from 4 s (38 irreducible k-points) to 7 s (635 irreducible k-points) on 4 vCPUs (AMD EPYC), summing to 22 s.", "Together these used 44 vCPU-minutes."]}}